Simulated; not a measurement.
{"formula": "Sr4Fe3IrO12", "space_group": "P4/m", "property": "band gap and magnetic moments under pressure", "method": {"name": "r²SCAN+U (U = 2.5 eV on Fe), from cells of slightly less and more volume with the shape and atoms relaxed, at 0 K", "program": "dft", "known_error": "In our tests of r²SCAN on nine mostly stiff crystals without moments, the gap's dE/d ln V was on average 1.0 eV from the measured one and its dE/dP 7 meV per GPa, though a soft crystal's error per GPa can be many times that, and those tests say nothing of a magnet's slopes."}, "notes": ["The slopes leave out spin–orbit coupling, which can change them.", "The remaining notes are on the crystal's structure and ground state.", "The magnetic orders were compared without spin–orbit coupling, which is strong on Ir, and can change which is lowest.", "r²SCAN+U can choose the wrong magnetic order, or give one to a crystal that really has none."], "caution": "The crystal's structure or ground state is in some doubt; see the notes after the results.", "values": {"gap_slope_with_pressure_meV_per_GPa": 9.3, "gap_slope_with_log_volume_eV": -1.49, "least_direct_gap_slope_with_log_volume_eV": null, "log_moment_slope_with_log_volume": 0.12, "hydrostatic_bulk_modulus_GPa": 160}, "structure": {"cell": {"a": 5.465, "c": 8.012}, "sites": [["Sr", "4i", 0, 0.5, 0.2353], ["Fe", "1a", 0, 0, 0], ["Fe", "1b", 0, 0, 0.5], ["Fe", "1c", 0.5, 0.5, 0], ["Ir", "1d", 0.5, 0.5, 0.5], ["O", "2g", 0, 0, 0.2491], ["O", "2h", 0.5, 0.5, 0.2609], ["O", "4j", 0.2504, 0.2654, 0], ["O", "4k", 0.2029, 0.69, 0.5]], "relaxed_in": "r²SCAN+U (U = 2.5 eV on Fe)", "starting_structure": "a guess, made by putting other elements into another crystal's structure, and relaxing or resizing it with learned potentials"}, "ground_state": {"method": "r²SCAN+U", "program": "dft", "energy_above_hull_meV_per_atom": 0, "band_gap_eV": 0.42, "band_gap_with_spin_orbit_eV": 0.41, "magnetic_order": "ferrimagnetic"}, "notes_on_the_results": {"notes": ["With 2% less and more volume (steps of 0.02 in ln V), and the shape and atoms relaxed, in the same magnetic order, the pressure changes by +3.36 and −3.06 GPa, which is a bulk modulus of 160 GPa. Each 1% of volume changes a by 0.34% and c by 0.31%.", "The r²SCAN+U gap changes by +29 meV when squeezed and by −31 meV when stretched, so dE/d ln V is −1.49 eV and dE/dP is 9.3 meV per GPa.", "The least direct gap is given no slope, since the cell folds the bands of a smaller one.", "The integral of the spin density's size, which is 0.79 μB per atom, changes by −0.24% when squeezed and by +0.23% when stretched, so d ln m/d ln V is 0.12. The net moment doesn't change.", "The remaining notes are on the crystal's structure and ground state.", "The crystal has moments on Ir, which has no U, and in our tests on such compounds the gap in r²SCAN+U was typically a third of HSE06's."]}, "run_times": {"this_property": ["r²SCAN+U relaxation in a fixed cell, 5 runs (20 atoms, 150 k-points, spin-polarised): from 13 s (2 steps) to 46 s (6 steps) on 16 vCPUs, summing to 2.2 min.", "r²SCAN+U single point with band energies, 3 runs (20 atoms, 150 k-points, spin-polarised): from 21 s (bands at 33 k-points) to 23 s (bands at 36 k-points) on 16 vCPUs (Intel Xeon), summing to 65 s.", "Together these used 53 vCPU-minutes."]}}